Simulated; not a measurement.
{"formula": "WMoSe4", "space_group": "P-6m2", "property": "Raman spectrum", "method": {"name": "harmonic modes at Γ, from force constants by displacements in r²SCAN+rVV10, and Born charges and Raman tensors by perturbation theory in r²SCAN, with Placzek's formula for a powder's areas at 532 nm and 300 K, off resonance", "program": "The DFT code, with our own scripts for the modes, their symmetries and their areas", "known_error": "In our tests on 40 insulators, half of 110 measured Raman lines were met within 1.4%, and nine in ten within 7%; the line of largest area was the one that is measured strongest in 8 of 10 crystals (whose spectra we took from memory), and no efficiency was set against a measured one."}, "notes": ["Strongest means of largest area. Widths aren't calculated, and a narrow line may stand taller.", "Only a few kinds of bond are examined in naming a mode's motion, so it may also stretch others.", "Polar modes are given at their transverse frequencies, with only the Raman area that is scattered within about 15 cm⁻¹ of those. Their longitudinal and oblique waves scatter at other frequencies, and are left out of the lines, the total and the shares.", "The values leave out spin–orbit coupling."], "caution": "Some of these results are doubtful; see the notes after them.", "structure": {"cell": {"a": 3.302, "c": 13.122}, "sites": [["W", "1a", 0, 0, 0], ["Mo", "1d", "1/3", "2/3", 0.5], ["Se", "2g", 0, 0, 0.3736], ["Se", "2h", "1/3", "2/3", 0.1269]], "relaxed_in": "r²SCAN+rVV10", "starting_structure": "a calculated one from the Alexandria database"}, "values": {"lines_allowed_by_symmetry": 7, "strongest_line_cm-1": 253, "strongest_line_percent_of_area": 55, "strongest_line_efficiency_1e-9_per_cm_per_sr": 2400, "total_efficiency_1e-9_per_cm_per_sr": 4400, "lines": [{"frequency_cm-1": 23, "symmetry": "E′", "area_percent_of_strongest": null, "kinetic_energy_and_motion": "Se 55%, W 23%, Mo 22%"}, {"frequency_cm-1": 169, "symmetry": "E″", "area_percent_of_strongest": "<1", "kinetic_energy_and_motion": "Se 100%"}, {"frequency_cm-1": 175, "symmetry": "E″", "area_percent_of_strongest": "<1", "kinetic_energy_and_motion": "Se 100%; stretches W–Se"}, {"frequency_cm-1": 245, "symmetry": "A1′", "area_percent_of_strongest": 39, "kinetic_energy_and_motion": "Se 100%; stretches Mo–Se"}, {"frequency_cm-1": 248, "symmetry": "E′", "area_percent_of_strongest": 23, "kinetic_energy_and_motion": "Se 54%, W 46%; stretches W–Se"}, {"frequency_cm-1": 253, "symmetry": "A1′", "area_percent_of_strongest": 100, "kinetic_energy_and_motion": "Se 100%; stretches W–Se"}, {"frequency_cm-1": 287, "symmetry": "E′", "area_percent_of_strongest": 20, "kinetic_energy_and_motion": "Mo 62%, Se 38%; stretches Mo–Se"}], "optical_modes_by_where_symmetry_allows_them": {"Raman": "2A1′ + 2E″", "infrared": "3A2″", "Raman and infrared": "3E′"}, "mean_electronic_permittivity": 12.3}, "ground_state": {"method": "r²SCAN+rVV10", "program": "dft", "energy_above_hull_meV_per_atom": 1, "magnetic_order": "none"}, "notes_on_the_results": {"notes": ["Its lines under 50 cm⁻¹ aren't counted among the strongest, in the shares or in the efficiencies. They lie close to the laser's own line, and their areas go nearly as the inverse square of an unsure frequency. As calculated, and in percent of the strongest line above 50 cm⁻¹, the area is 16 at 23 cm⁻¹.", "In the vibration at 253 cm⁻¹, with the largest move of an atom taken as 0.1 Å, the first-order changes of length include +0.02 Å for Mo–Se (2.53 Å long) and +0.07 Å for W–Se (2.53 Å long).", "For the three strongest lines above 50 cm⁻¹, the sites with at least 15% of the kinetic energy are: Se2 (93%) in the A1′ line at 253 cm⁻¹; Se1 (93%) in the A1′ line at 245 cm⁻¹; Se2 (54%) and W (46%) in the E′ line at 248 cm⁻¹. An element's sites are numbered in the structure's order.", "With a least direct gap of only 1.36 eV in r²SCAN+rVV10, the Raman strengths are rough, and in our test a gap of 1.2 eV gave ZnO the wrong strongest line. They grow fast as a gap narrows, so any error in the gap shows in them, and a laser of 2.33 eV that is near the real gap, or above it, gives other strengths, by resonance.", "A separate calculation of its harmonic spectrum, by frozen waves, found no imaginary mode at its own wavevectors.", "The remaining notes are on the crystal's structure and ground state.", "At its size, the gap in r²SCAN+rVV10 is typically 20 to 40% too narrow, by our tests, and can be under half the real one."]}, "run_times": {"this_property": ["r²SCAN+rVV10 finite-difference Γ-point phonons with their ground state (6 atoms, 300 k-points): 36 s on 16 vCPUs (AMD EPYC).", "r²SCAN DFPT permittivity and Born charges with their ground state (6 atoms, 300 k-points, further k-points of its own for the field's response): 19 s on 16 vCPUs (AMD EPYC).", "r²SCAN DFPT Raman tensors and χ⁽²⁾ with their ground state (6 atoms, 98 k-points, 784-point k-mesh for the density and further k-points of its own for the field's response): 3.1 min on 16 vCPUs (AMD EPYC).", "Together these used 64 vCPU-minutes."]}}